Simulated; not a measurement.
{"formula": "La2PdPtSb2", "space_group": "P3m1", "property": "optical response and colour of a metal", "method": {"name": "r²SCAN+rVV10", "program": "dft", "known_error": "In our tests on 21 metals, its reflectance near 633 nm missed the measured one by 4 percentage points in the median, but by 19 to 28 in copper, TiN and AuAl₂, and in an earlier test by 38 in VN."}, "notes": ["The spectrum is that of independent particles, without local fields or spin–orbit coupling. The free electrons' damping isn't calculated, but taken as 0.1 eV. The transitions between bands are smeared by 0.1 eV, and their lifetimes, which would smooth peaks and dips, are left out.", "A reflectance is a flat surface's at normal incidence, and the colour is that of its mirror reflection in daylight. They and ε are means over polarisations. The film is free-standing and has that mean ε, and the sunlight is AM1.5G. The sphere is far smaller than the wavelength, and a value for a range is a mean over photon energy. The dip is the lowest clear local minimum from 390 to 750 nm, and its place is only rough.", "r²SCAN+rVV10 misplaces the f levels of La, so the transitions from or to them are unreliable."], "caution": "Some of these results are doubtful; see the notes after them.", "values": {"unscreened_plasma_energy_of_free_electrons_eV": null, "polarisation_of_plasmon_and_onset": "none, as they are those of the mean ε", "lowest_plasmon_eV": null, "interband_onset_eV": null, "reflectance_percent": {"450 nm": 42, "550 nm": 44, "633 nm": 54, "650 nm": 55}, "permittivity_at_633_nm": {"ε1": 1.4, "ε2": 20}, "dip_in_reflectance": {"wavelength_nm": 500, "reflectance_percent": 38}, "interband_ε2": {"0.5 eV": 6.1, "0.75 eV": 3.3, "1 eV": 3.3, "1.25 eV": 19, "1.5 eV": 34, "2 eV": 19, "3 eV": 12, "5 eV": 8.4}, "colour_CIELAB": {"L*": 73, "a*": 7, "b*": 5, "C*": 9}, "sunlight_absorbed_by_an_opaque_piece_percent": 51, "daylight_through_a_10_nm_film_percent": 31, "width_of_hyperbolic_range_eV": 0.0, "absorption_of_a_small_sphere_in_water_um2_per_um3": {"400 to 700 nm": 15, "700 to 1350 nm": 2.4}, "mean_interband_ε2_from_800_to_2500_nm": 13}, "structure": {"cell": {"a": 4.59, "c": 8.252}, "sites": [["La", "1a", 0, 0, 0], ["La", "1a", 0, 0, 0.499], ["Pd", "1b", "1/3", "2/3", 0.7265], ["Pt", "1c", "2/3", "1/3", 0.2262], ["Sb", "1b", "1/3", "2/3", 0.2596], ["Sb", "1c", "2/3", "1/3", 0.7568]], "relaxed_in": "r²SCAN+rVV10", "starting_structure": "a calculated one from the Open Quantum Materials Database"}, "ground_state": {"method": "r²SCAN+rVV10", "program": "dft", "energy_above_hull_meV_per_atom": 1, "magnetic_order": "none"}, "notes_on_the_results": {"notes": ["In this method it is a semimetal, whose few free carriers depend on how the Fermi level is smeared. Their plasma energy comes out about 1.2 eV (1.4 across c and 0.7 along c), which is too rough to count as a value, and the plasmon gets none either.", "Up to 8 eV, the mean ε₂ of the transitions between bands has a local peak of 38 at 1.4 eV. It is already over 1 at 0.3 eV, the lowest energy that is looked at, so no onset is given.", "At 633 nm, by axis, ε is 4.3 + 23i across c and −4.4 + 14i along c.", "Between 0.5 and 5 eV, a small sphere of it in water absorbs with its most prominent peak at 4.64 eV, where its cross-section for each volume is 54 μm² per μm³ and ε is −0.22 + 6.0i for the polarisation that absorbs most. The sphere's plasmon needs ε₁ near −3.5 and a small ε₂.", "From 5.28 eV to 6.59 eV, ε₁ is negative for one polarisation and positive for another, and that is the widest of several such stretches. But to count as hyperbolic it has to be larger in size than ε₂ in both, and no such range is 0.05 eV wide. Within that stretch it comes nearest at 6.12 eV, where ε is −2.0 + 7.9i across c and 2.0 + 7.1i along c."]}, "run_times": {"this_property": ["r²SCAN+rVV10 single point with independent-particle optics (6 atoms, 450 k-points, 121 bands, k·p interpolation between the k-points): 97 s on 4 vCPUs (AMD EPYC)."]}}